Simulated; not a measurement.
{"formula": "Rb4OBr2", "space_group": "I4/mmm", "property": "lattice thermal conductivity", "of": {"temperature_K": 600}, "method": {"name": "the phonons' Boltzmann equation with three-phonon, four-phonon and isotope scattering, and wave-like tunnelling between branches, on forces from r²SCAN+rVV10", "program": "The DFT code, phono3py 4.13 and FourPhonon 1.3, with our own scripts for the force constants", "known_error": "In our tests near 300 K, some in PBEsol, crystals that were too anharmonic for this method or had imaginary modes came out at 0.3 to 4 times the measured value."}, "notes": ["An element's sites are numbered in the order in which the structure lists them.", "Wavevectors q are in the reciprocal axes of the conventional cell."], "caution": "Some of these results are doubtful; see the notes after them.", "structure": {"cell": {"a": 5.376, "c": 17.127}, "sites": [["Rb", "4c", 0, 0.5, 0], ["Rb", "4e", 0, 0, 0.1555], ["O", "2a", 0, 0, 0], ["Br", "4e", 0, 0, 0.3584]], "relaxed_in": "r²SCAN+rVV10", "starting_structure": "a measured one from the Crystallography Open Database"}, "values": {"conductivity_W_per_m_K": null}, "ground_state": {"method": "r²SCAN+rVV10", "program": "dft", "energy_above_hull_meV_per_atom": 17, "magnetic_order": "none"}, "notes_on_the_results": {"notes": ["The conductivity isn't settled, since in displacements as large as thermal motion's at 600 K the cubic forces are 46.8% of the harmonic ones, and we trust force constants of the lattice at rest only up to 30%. The fitted force constants give no imaginary phonon.", "Its phonons' widths are on average 73.8% of their frequencies, counting none as over 100%, where we trust this perturbation theory only up to 8%. The solution itself came to 0.14 W/(m K), as a mean over directions. That and the figures below may be far off, and count as no values. In our tests, crystals that were too anharmonic mostly came out at 0.4 to 0.9 times their measured conductivities, but CuI at 4 times. The force constants were fitted to the forces in 98 randomly displaced supercells, with Born charges found by perturbation theory with r²SCAN.", "By direction, the solution came to 0.15 W/(m K) in the plane of a and b, and 0.13 along c.", "The heat capacity is 1.16 MJ/(m³ K). In displacements as large as classical thermal motion's, the cubic forces are 47% of the harmonic ones. The strongest bonds set that figure, which says little of a loosely held atom. Over all the modes, most of which carry little heat, the phonons' widths are on average 73.8% of their frequencies. Four-phonon collisions make 54% of the scattering of those that carry the heat.", "Half of the heat is carried by phonons below 121 cm⁻¹, and nine tenths below 299, in a spectrum that reaches 326 and whose widest gap runs from 154 to 238. Half is carried by free paths of over 0.36 nm, in modes that hold 5.5% of the heat capacity. Half is carried by phonons that are faster than 1.8 km/s, and half by those that live longer than 0.23 ps. These medians follow whichever modes still carry the heat, so more scattering can raise them.", "By frequency, in steps of 50 cm⁻¹ from zero, the shares of the heat are 20, 15, 36, 0, 3, 17 and 8%. By branch, counted from the lowest at each wavevector, the first 6 carry 6, 8, 3, 0, 1 and 1%, and the other 15 together 81%.", "These are the 8 modes with the largest shares of the heat on this mesh of 1,690 wavevectors, each with its number of equivalent wavevectors, its frequency, speed and lifetime, and their joint share: branch 2 at q = (0, 0, 1/5), ×2, 4 cm⁻¹, 0.91 km/s, 36 ps, 1.7%; branch 1 at q = (0, 0, 1/5), ×2, 4 cm⁻¹, 0.91 km/s, 36 ps, 1.7%; branch 2 at q = (1/13, 1/13, 1/5), ×8, 14 cm⁻¹, 1.8 km/s, 1.8 ps, 1.3%; branch 2 at q = (1/13, 1/13, 0), ×4, 14 cm⁻¹, 1.9 km/s, 1.9 ps, 0.9%; branch 3 at q = (1/13, 0, 1/5), ×8, 17 cm⁻¹, 2.6 km/s, 0.48 ps, 0.8%; branch 1 at q = (1/13, 0, 0), ×4, 5 cm⁻¹, 1.1 km/s, 4.5 ps, 0.8%; branch 18 at q = (3/13, 1/13, 2/5), ×16, 120 cm⁻¹, 2.1 km/s, 0.44 ps, 0.7%; branch 18 at q = (3/13, 1/13, 1/5), ×16, 120 cm⁻¹, 2.0 km/s, 0.51 ps, 0.7%. The modes nearest Γ also stand for the longer waves that the mesh misses, so their shares, and those of the lowest frequencies, depend on the mesh. The four-phonon rates are sampled at random, so the lifetime and share of a mode that is scattered mostly that way can be far off.", "It would be 64% higher without four-phonon scattering, the same with one isotope of each element, and 2% lower by relaxation times, which treat every collision as resisting the flow. Tunnelling between modes gives 64% of it, or 0.09 W/(m K), which is left out of the shares of the heat above. In grains of 100 nm, whose walls scatter every phonon, it is 0.14 W/(m K), or 100% as much. That includes 0.09 W/(m K) of tunnelling, which was calculated again with the walls' scattering added to the modes' widths. Of the heat in those grains, tunnelling aside, half is carried below 121 cm⁻¹ and nine tenths below 299, and the lowest three branches carry 16%. With tunnelling, the conductivity within such a grain is 0.15 W/(m K) along a, 0.15 along b and 0.13 along c. Tunnelling isn't calculated again for the mean values without four-phonon scattering and with one isotope of each element, but is held at 0.09 W/(m K).", "By the fitted force constants, the lowest optical mode at Γ is 30 cm⁻¹, moving the atoms mostly perpendicular to c, with 83% of its kinetic energy on Rb (54% on Rb2 and 30% on Rb1) and 17% on Br; and the lowest mode of the waves that double the cell, at q = (1/2, 1/2, 0), is 1 cm⁻¹, with 88% of its kinetic energy on Rb (54% on Rb2 and 35% on Rb1) and 12% on Br. Under 40 cm⁻¹ the fit can be off by tens of cm⁻¹, and can hide a weak instability. A mode can be low because its atoms are heavy, so these shares needn't show which atom is held most loosely.", "At 600 K its phonons are strongly damped. Heat then also shifts their frequencies, which is left out, and can change the value by a third or more.", "In its harmonic spectrum, by frozen waves, a mode at Γ or on the zone's boundary is too soft, beside the calculation's noise, to be sure of its frequency or that it's real.", "The remaining notes are on the crystal's structure and ground state.", "At its size, the gap in r²SCAN+rVV10 is typically 20 to 40% too narrow, by our tests, and can be under half the real one."]}, "run_times": {"this_property": ["Drawing of randomly displaced supercells: 1 s on 4 vCPUs (Intel Xeon).", "r²SCAN+rVV10 single point, 94 runs: from 5 s (35 atoms, 6 k-points) to 18 s (35 atoms, 12 k-points) on 16 vCPUs (AMD EPYC), summing to 16 min.", "r²SCAN+rVV10 single point, 8 runs (6 k-points): from 12 s (21 atoms) to 24 s (28 atoms) on 4 vCPUs (AMD EPYC), summing to 2.4 min.", "r²SCAN DFPT permittivity and Born charges with their ground state (7 atoms, 100 k-points, further k-points of its own for the field's response): 47 s on 4 vCPUs (Intel Xeon 6975P-C).", "phono3py and FourPhonon, phonon Boltzmann transport with three-phonon scattering and randomly sampled four-phonon processes, after a fit of force constants to given forces (7 atoms, 1,690 three-phonon q-points): 4.8 min on 16 vCPUs (AMD EPYC).", "Together these used 5.6 vCPU-hours."]}}